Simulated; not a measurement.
{"formula": "RbBaFe2Br8", "space_group": "P-1", "property": "electric field gradients and quadrupole couplings", "method": {"name": "r²SCAN+U+rVV10 (U = 2.5 eV on Fe)", "program": "dft", "known_error": "In our tests on 74 crystals, none a known magnet or with a U, 83 quadrupole couplings lay typically 10% from the measured ones, but small ones can be far off, and in four salts with nearly degenerate d orbitals Fe's Mössbauer splittings were mostly 1.6 to 3 times too large."}, "notes": ["The gradients are for atoms at rest. Vzz is the tensor's principal value of largest size. A coupling is the size of eQVzz/h, for the isotope's tabulated quadrupole moment Q (Stone, IAEA, INDC(NDS)-0833, 2021). A site's number counts its element's sites in the structure's order.", "The gradients are those of the magnetic state, whose order, uneven filling of the orbitals or slight distortion can give a site a gradient or an asymmetry that the structure's symmetry forbids. Where it makes a site's atoms differ, the largest is given. An NQR line leaves out the hyperfine field of that order, which would split it.", "The remaining notes are on the crystal's structure and ground state.", "r²SCAN+U+rVV10 can choose the wrong magnetic order, or give one to a crystal that really has none.", "With a U, an order of the d orbitals can distort a crystal far more than it really does."], "caution": "Some of these results are doubtful; see the notes after them.", "structure": {"cell": {"a": 5.717, "b": 6.634, "c": 11.549, "alpha": 86.06, "beta": 83.07, "gamma": 65.73}, "sites": [["Rb", "1a", 0, 0, 0], ["Ba", "1f", 0.5, 0, 0.5], ["Fe", "2i", 0.0586, 0.4404, 0.2594], ["Br", "2i", 0.0078, 0.8873, 0.6671], ["Br", "2i", 0.2785, 0.5114, 0.405], ["Br", "2i", 0.3145, 0.3424, 0.0776], ["Br", "2i", 0.3231, 0.2311, 0.763]], "relaxed_in": "r²SCAN+U+rVV10 (U = 2.5 eV on Fe)", "starting_structure": "a calculated one from the Alexandria database"}, "values": {"sites": {"Rb": {"Vzz_1e21_V_per_m2": -2.11, "asymmetry": 0.69, "isotope": "87Rb", "quadrupole_coupling_size_MHz": 6.82, "highest_NQR_line_MHz": 3.67}, "Ba": {"Vzz_1e21_V_per_m2": 5.7, "asymmetry": 0.6, "isotope": "137Ba", "quadrupole_coupling_size_MHz": 32.5, "highest_NQR_line_MHz": 17.2}, "Fe": {"Vzz_1e21_V_per_m2": 9.8, "asymmetry": 0.29}, "Br1": {"Vzz_1e21_V_per_m2": 16.3, "asymmetry": 0.61, "Vzz_axis": "towards a neighbouring Fe", "isotope": "79Br", "quadrupole_coupling_size_MHz": 121, "highest_NQR_line_MHz": 64.4}, "Br2": {"Vzz_1e21_V_per_m2": 15.7, "asymmetry": 0.5, "Vzz_axis": "towards a neighbouring Fe", "isotope": "79Br", "quadrupole_coupling_size_MHz": 117, "highest_NQR_line_MHz": 61.0}, "Br3": {"Vzz_1e21_V_per_m2": 17.1, "asymmetry": 0.09, "Vzz_axis": "towards a neighbouring Fe", "isotope": "79Br", "quadrupole_coupling_size_MHz": 128, "highest_NQR_line_MHz": 63.9}, "Br4": {"Vzz_1e21_V_per_m2": 15.8, "asymmetry": 0.38, "Vzz_axis": "towards a neighbouring Fe", "isotope": "79Br", "quadrupole_coupling_size_MHz": 118, "highest_NQR_line_MHz": 60.4}}}, "ground_state": {"method": "r²SCAN+U+rVV10", "program": "dft", "energy_above_hull_meV_per_atom": 84, "magnetic_order": "antiferromagnetic", "kind_of_order_is_decided_in_this_method": false}, "notes_on_the_results": {"notes": ["By Löwdin's projections, Br1's p orbital along the axis of Vzz holds 1.76 electrons, and the two across it 1.88 each on average; Br3's p orbital along the axis of Vzz holds 1.76 electrons, and the two across it 1.91 each on average; Br4's p orbital along the axis of Vzz holds 1.76 electrons, and the two across it 1.88 each on average. These counts move charge from anions to cations, so they compare only between sites with like neighbours, and to about 0.03 electron. In our tests an imbalance of under 0.2 electron followed the gradient poorly.", "At Rb, Ba and Fe, a coarser mesh of k-points may change the gradient by up to a quarter, or by 0.04 × 10²¹ V/m² where it is small.", "The remaining notes are on the crystal's structure and ground state.", "The crystal's relaxation began in space group P-3 with 12 atoms in the primitive cell, and didn't keep that symmetry.", "The magnetic order is undecided, since the lowest states are too close to rank with confidence.", "The electrons with a U may settle in several states, and this is the lowest that a search found in this cell.", "The ground state's Fermi level lies about 0.2 eV above a gap of about 0.8 eV, with 2 electrons between them for every 24 atoms, and about 0.1 eV below a gap of about 1.6 eV, with 2 holes between them for every 24 atoms.", "The crystal comes out as a metal with its U, which suits insulators: a U favours moments, and an order of charges or orbitals that would open a gap can be missed."]}, "run_times": {"this_property": ["r²SCAN+U+rVV10 single point with electric field gradients (24 atoms, 308 k-points, spin-polarised): 11 min on 32 vCPUs (Intel Xeon).", "r²SCAN+U+rVV10 single point with electric field gradients (24 atoms, 144 k-points, spin-polarised): 7.6 min on 16 vCPUs (Intel Xeon).", "r²SCAN+U+rVV10 single point with electric field gradients, with its SCF unconverged (24 atoms, 144 k-points, spin-polarised): 18 min on 16 vCPUs (Intel Xeon).", "r²SCAN+U+rVV10 single point (24 atoms, 126 k-points, spin-polarised): 7.2 min on 16 vCPUs (Intel Xeon).", "Together these used 14 vCPU-hours."]}}